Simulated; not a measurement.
{"formula": "CrCoRuGa", "space_group": "F-43m", "property": "relaxed structure and formation energy", "method": {"name": "r²SCAN", "program": "dft", "known_error": "On magnetic metals in our tests, it missed measured formation enthalpies by 0.08 eV per atom and volumes by 2% on average. Its competing phases and elements may have used any of our builds. Put on one zero, their energies agreed within 0.13 meV per atom in nine of ten, but about one magnetic run in fifty ended in another state."}, "notes": ["A learned potential took the relaxation's first steps, and DFT finished it. No distortion of lower symmetry was looked for, except any that an order of spins or orbitals brings, so the crystal may be unstable against one.", "The hull is built from a list of measured and predicted phases of these elements, in the same method. Most of those were relaxed by a learned potential and then loosely by DFT, which in a few left the potential's cell as it was.", "In our tests the cohesive energies of 22 transition metals missed by 0.4 eV per atom on average, and a compound carries its elements' errors in proportion.", "Our list of phases has no other structure of this formula, so none was compared.", "r²SCAN puts the magnetic metals Cr, Fe and Co too low in energy beside many of their compounds, so one that has been made can seem unstable, most of all where that element is among its competing phases. In our tests, the formation energies of CoSb, Co₂P, Zr₂Co, HfCo₂, FeGe, FeSi and Cr₃Si lay about 0.1 to 0.2 eV per atom above measured ones, but those of Pt's alloys with Cr or Fe (CrPt₃, FePt, FePt₃ and Fe₃Pt) lay about as far below.", "r²SCAN can give a metal moments that are too large, or that the real one lacks, and can choose the wrong order."], "caution": "Some of these results are doubtful; see the notes after them.", "values": {"formation_energy_eV_per_atom": -0.143, "energy_above_hull_meV_per_atom": 36, "cohesive_energy_eV_per_atom": 4.48, "band_gap_eV": 0.0, "states_at_fermi_level_per_eV_per_atom": 0.08, "unenhanced_sommerfeld_coefficient_mJ_per_K2_per_mol_of_atoms": 0.18, "density_g_per_cm3": 9.31, "volume_Å3_per_atom": 12.56, "magnetic_order": "antiferromagnetic", "kind_of_order_is_decided_in_this_method": true, "net_moment_μB_per_formula_unit": 0.0, "dimensions_of_bonding": 3, "is_polar": false, "nearest_neighbours_Å": {"Co–Ga": 2.54, "Cr–Co": 2.54, "Cr–Ru": 2.54}, "neighbours": {"Cr": "4 Co at 2.54 Å, 4 Ru at 2.54 Å and 6 Ga at 2.93 Å", "Co": "4 Cr at 2.54 Å, 4 Ga at 2.54 Å and 6 Ru at 2.93 Å", "Ru": "4 Cr at 2.54 Å, 4 Ga at 2.54 Å and 6 Co at 2.93 Å", "Ga": "4 Co at 2.54 Å, 4 Ru at 2.54 Å and 6 Cr at 2.93 Å"}, "lowest_mixture_of_other_formulas": [{"formula": "Ru2CrGa", "space_group": "Fm-3m", "share_of_atoms": 0.333, "formation_energy_eV_per_atom": -0.207, "structure_is_from": "the Materials Project"}, {"formula": "RuGa2", "space_group": "Fddd", "share_of_atoms": 0.25, "formation_energy_eV_per_atom": -0.439, "structure_is_from": "the Materials Project"}, {"formula": "Co", "share_of_atoms": 0.25}, {"formula": "Cr", "share_of_atoms": 0.167}], "energy_above_that_mixture_meV_per_atom": 36}, "structure": {"cell": {"a": 5.857}, "sites": [["Cr", "4a", 0, 0, 0], ["Co", "4c", 0.25, 0.25, 0.25], ["Ru", "4d", 0.75, 0.75, 0.75], ["Ga", "4b", 0.5, 0.5, 0.5]], "relaxed_in": "r²SCAN", "before_relaxation": {"source": "a calculated one from the Open Quantum Materials Database", "space_group": "F-43m", "cell": {"a": 5.867}, "sites": [["Cr", "4a", 0, 0, 0], ["Co", "4c", 0.25, 0.25, 0.25], ["Ru", "4d", 0.75, 0.75, 0.75], ["Ga", "4b", 0.5, 0.5, 0.5]]}}, "notes_on_the_results": {"notes": ["The states at the Fermi level are averaged over about 0.1 eV. Its bands overlap so little that this average may be what gives it most of them, so they and the Sommerfeld coefficient are only rough.", "The formation energy is relative to antiferromagnetic bcc Cr, ferromagnetic fcc Co (lower in r²SCAN than its usual form), hcp Ru and α-Ga.", "In its magnetic order, a distortion shifts atoms by up to 0.02 Å, which is averaged out in the structure that is given.", "Any gap is under 0.05 eV, as the valence and conduction bands touch or nearly do."]}, "run_times": {"relaxation_and_ground_state": ["The learned potential PET-OMat, first guess at the structure, which DFT may not use (4 atoms): 10 s on 4 vCPUs (AMD EPYC).", "r²SCAN single point, 4 runs (4 atoms, spin-polarised): from 13 s (6×6×6 k-mesh) to 19 s (1,024 k-points, light settings) on 4 vCPUs (AMD EPYC), summing to 61 s.", "r²SCAN relaxation, 2 runs (4 atoms, 9×9×9 k-mesh, spin-polarised): 15 s (4 steps) and 23 s (7 steps) on 4 vCPUs (AMD EPYC).", "r²SCAN relaxation, 3 runs (spin-polarised): from 12 s (4 atoms, 16×16×16 k-mesh, 4 steps) to 15 s (8 atoms, 500 k-points, 5 steps) on 16 vCPUs (AMD EPYC), summing to 40 s.", "r²SCAN single point, 12 runs: from 7 s (4 atoms, 1,024 k-points, light settings) to 47 s (8 atoms, 864 k-points, spin-polarised) on 4 vCPUs (AMD EPYC), summing to 4.1 min.", "r²SCAN single point, 3 runs (16 atoms, 256 k-points, spin-polarised, light settings): 16 to 20 s each on 16 vCPUs (AMD EPYC), summing to 54 s.", "r²SCAN single point with band energies, 4 runs (8 atoms, 864 k-points, spin-polarised): from 7 s (bands at 19 k-points) to 38 s (bands at 740 k-points) on 16 vCPUs (AMD EPYC), summing to 78 s.", "Together these used 70 vCPU-minutes."]}}